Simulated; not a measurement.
{"step": "Si2Cl6* → SiCl2SiCl3* + Cl*", "covered_by": "Ni*, 18 in the cell, or 15.6 a nm²", "face": "NiSi₂(111)", "about": "Part of a network of reactions for the thermal atomic layer deposition of NiSi2 on itself. The slab was cut from the crystal at rev-vdW-DF2's lattice (a = 5.437 Å), and is 10.9 Å thick, with its lowest 50% of atoms held and Si outermost. In rev-vdW-DF2 it had the lowest surface energy of 18 endings of 9 low-index faces that aren't polar, each in its smallest cell, at chemical potentials midway between those of the film's equilibria with its two neighbouring solids. In rev-vdW-DF2's tests of this slab with Cl, CO and an adatom, a finer k-mesh than the energies' moved an energy of adsorption by up to 0.02 eV (2.5%), a wider cell (where the site was the same) by 0.009 eV (1.1%), and more held layers by 0.01 eV (1.2%), where the percentages are of those energies' mean size.", "method": "Plane-wave PAW DFT in our DFT code. rev-vdW-DF2 made the structures and vibrations, from starts that learned potentials proposed, and r²SCAN+rVV10, optB88-vdW and RPBE are single points on those structures. optB88-vdW is close kin to rev-vdW-DF2, so their agreement shows little. RPBE has no dispersion, so it binds large fragments too weakly, to the slab and to each other. A star marks what is adsorbed. Energies are electronic, with no zero-point energy unless they say so. PET-MAD ran with D3 dispersion. The slab is Ni36Si72, with its lowest 54 atoms held, in a cell of 1.15 nm² by 32.5 Å, with a dipole correction. Its k-mesh is 2×2 shifted for structures and 3×3 shifted for energies, which are extrapolated from a Gaussian smearing of 0.2 eV. Each energy had a search for lower electronic states. rev-vdW-DF2's also tested for a magnet, and the other methods have spin only where it found one. But r²SCAN+rVV10, which favours magnets, was tried with spin on this layer in any case. In a bond or a structure the slab's atoms are marked (s) and the layer's (l), and z is from the slab's highest atom under the layer alone. Atoms count as bonded within 1.22 times the sum of their covalent radii plus 0.1 Å, and hollows of different stacking aren't told apart. Wavenumbers are with the slab held still, so by the reduced mass the stretch of a bond to one of its atoms is too low, by up to about half where that atom is much the lighter. The layer is held still too, so the stretch of a heavy atom's bond to one of its light atoms can be several times too low. The layer serves as the surface. Its atoms stay near their places in the lowest arrangement found in which all touch the slab, and none of the slab's moves by over about 1.8 Å. Each energy is taken against that layer alone. Whatever the equation names is added to the whole layer. Whether such a layer would form, or last at a process's temperature, isn't tested here. Each reactant and product is at its lowest found, in a cell of its own with the whole layer. But Si2Cl6* was sought by landing the free molecule, so a lower form may lie behind a barrier. A path may pass through such a form, and the values still count from the given one.", "the_layer_alone_in_rev-vdW-DF2": {"copies_by_their_bonds": {"Ni to 3 Ni and 4 Si": 9, "Ni to 1 Ni and 3 Si": 9}, "contacts_of_bonding_length_between_copies": {"Ni–Ni": 27}, "it_rebuilds_the_face": "It moves atoms of the slab by up to about 1.4 Å."}, "search": "The learned potential PET-MAD began 18 scans and 40 guesses with the bonds half made, and refined the lowest. DFT tried 3 of its lowest paths, and a lower one may exist. Moves between sites are taken to be faster than the step.", "known_errors": ["Against 15 barriers of small molecules on Ru, Rh, Ir and NiAl, derived from measurements (three are those of functionals that match molecular beams, one of them RPBE), the mean absolute error was 0.41 eV (46% of the mean size) in rev-vdW-DF2, 0.50 (55%) in r²SCAN+rVV10, 0.35 (39%) in optB88-vdW and 0.16 (18%) in RPBE. On average rev-vdW-DF2 put the 7 from the gas 0.56 eV (77%) too low, the 5 splittings on the surface 0.29 eV (31%) too low and the 3 recombinations 0.28 eV (22%) too high. In rev-vdW-DF2, 29 differences between them of over 0.2 eV (0.87 on average) were 58% off, and 86% had the right sign. So rev-vdW-DF2 missed our pass mark (0.2 eV and 25%, with differences under 50% off and 85% right in sign). RPBE met it. Trends between faces are barely tested. No measured case had a halogen, a precursor or a large ligand, or was on Mo or a silicide.", "That check is of clean faces. Among spectators only two values were checked, water's binding among O on Ru and CO's barrier to burning among O on Rh (with 0.44 of a layer, against the measured 0.5), and the mean absolute error was 0.18 eV (20% of the mean size) in rev-vdW-DF2, 0.33 (37%) in r²SCAN+rVV10, 0.18 (21%) in optB88-vdW and 0.27 (30%) in RPBE. These are too few for a pass.", "A lower arrangement may exist. A fragment that is no step's reactant has seldom had such a start.", "Of 161 random states and tops on covered faces, a search twice as long from another seed found one lower by over 0.1 eV for 29 (18%), by 1.12 eV at most, and only a higher one for 25. It found one for 1 of the 2 that had none.", "In 14 random cases with no spin in the narrower cells, VASP's r²SCAN+rVV10 gave the saddles' heights over their two ends within 0.008 eV of this program's on average (1.0% of their mean size), and 0.04 eV at worst."], "outcome": "The top is a saddle that was converged on DFT's forces, with a negative curvature along its mode. DFT relaxations from its two sides gave the structures before and after it. Those could stop at 0.05 eV/Å, so either may be a shelf and no true minimum. The saddle's mode hardly changes the reacting Si–Cl distance, so it's mainly another motion, such as a turn, a slide or an approach to the slab.", "top_above_the_reactants_eV": {"covered": {"rev-vdW-DF2": 0.12, "r²SCAN+rVV10": 0.11, "optB88-vdW": 0.2, "RPBE": 0.39, "range": "0.28 eV, 137% of their mean size (0.09 eV without RPBE)"}, "clean": {"r²SCAN+rVV10": 0.8, "optB88-vdW": 0.64, "RPBE": 1.09}}, "top_above_the_free_molecule_eV": {"covered": {"rev-vdW-DF2": -0.9, "r²SCAN+rVV10": -1.19, "optB88-vdW": -0.89, "RPBE": 0.9, "range": "2.09 eV, 215% of their mean size (0.30 eV without RPBE)", "signs": "differ, but only by RPBE's"}, "clean": {"r²SCAN+rVV10": 0.29, "optB88-vdW": -0.01, "RPBE": 1.47}}, "rise_of_the_top_from_the_clean_face_eV": {"r²SCAN+rVV10": -1.48, "optB88-vdW": -0.88, "RPBE": -0.57, "signs": "agree"}, "rates": {"about": "By transition-state theory, at kT/h over the highest in free energy of the top and the two sides, with no tunnelling, diffusion or count of equivalent paths. Where two fragments meet, a constant is per site, and is to be multiplied by both coverages. The adsorbate's atoms vibrate harmonically on a rigid slab, with imaginary modes and those under 50 cm⁻¹ raised to that, which understates the entropy of what is loosely bound. They leave out the layer's own vibrations and the entropy of its arrangements. The products apart have no energy here, so no rise to them is counted.", "°C": [200, 300, 400], "forward": {"rev-vdW-DF2_zero_point_change_to_the_top_eV": -0.01, "rev-vdW-DF2_prefactor_over_the_top_at_300_°C_per_s": "1.3e+12", "log10_rate_constant_per_s": {"rev-vdW-DF2": [10.9, 11.1, 11.3], "r²SCAN+rVV10": [11.0, 11.2, 11.4], "optB88-vdW": [10.1, 10.5, 10.7], "RPBE": [8.1, 8.8, 9.3], "range": [2.9, 2.4, 2.1], "range_without_RPBE": [0.9, 0.7, 0.7]}}, "from_the_gas": {"about": "Of an ideal gas that is trapped at every collision, and then either leaves or takes this step, on 15 sites a nm².", "collisions_per_site_and_s_at_10_Pa": [4900.0, 4500.0, 4100.0], "log10_chance_per_collision": {"rev-vdW-DF2": [0.0, 0.0, 0.0], "r²SCAN+rVV10": [0.0, 0.0, 0.0], "optB88-vdW": [0.0, 0.0, 0.0], "RPBE": [-15.4, -13.6, -12.3], "range": [15.4, 13.6, 12.3], "range_without_RPBE": [0.0, 0.0, 0.0]}}}, "in_rev-vdW-DF2": {"apart": {"Si2Cl6*": "Cl to 1 Ni (×3)", "Cl*": "Cl to 2 Ni"}, "along_the_path": {"before": {"eV_against_the_top_on_the_structures_mesh": -0.11, "parting_Si5–Cl8_Å": 2.08, "bonded": "Cl to 1 Ni (×4)"}, "top": {"eV_against_the_top_on_the_structures_mesh": 0.0, "parting_Si5–Cl8_Å": 2.1, "bonded": "Cl to 1 Ni (×4)"}, "after": {"eV_against_the_top_on_the_structures_mesh": -1.11, "parting_Si5–Cl8_Å": 3.11, "bonded": "Cl to 1 Ni (×3); Si to 1 Ni; Cl to 2 Ni"}}, "at_the_top": {"bonds_to_the_slab_Å": {"Cl1–Ni(l)": [2.32], "Cl3–Ni(l)": [2.37], "Cl6–Ni(l)": [2.32], "Cl8–Ni(l)": [2.34]}, "own_bonds_Å": {"Cl1–Si2": 2.08, "Si2–Cl3": 2.1, "Si2–Cl4": 2.05, "Si2–Si5": 2.37, "Si5–Cl6": 2.14, "Si5–Cl7": 2.09, "Si5–Cl8": 2.1}, "bader_charge_e": -0.22, "bader_charges_e": {"Cl1": -0.7, "Si2": 2.02, "Cl3": -0.7, "Cl4": -0.7, "Si5": 1.96, "Cl6": -0.68, "Cl7": -0.71, "Cl8": -0.7}, "work_function_eV": {"the_layer_alone": 4.96, "with_it": 4.54}, "wavenumbers_cm-1": "76i 35 40 50 64 70 77 90 101 121 121 150 156 189 200 216 224 277 375 463 490 498 518 554", "structure_Å": "Cl1 0.00 0.00 2.85; Si2 1.79 0.65 3.70; Cl3 2.33 2.53 2.95; Cl4 1.38 0.99 5.67; Si5 3.41 -1.07 3.40; Cl6 2.73 -3.03 2.86; Cl7 3.84 -1.53 5.39; Cl8 5.24 -0.25 2.81; Ni(l) 0.50 -0.27 0.59; Ni(l) 2.40 2.98 0.63; Ni(l) 2.42 -3.62 0.64; Ni(l) 4.30 -0.31 0.67"}}, "notes": ["Si2Cl6* is bound differently on the clean face (no bond to the slab), so the two faces' values are of unlike states.", "Si2Cl6* is taken as it lands from the gas, with no full bond from its Si to the slab. A form with one may be much lower, and may be the one in which it lands on another face.", "In RPBE the reactant lies above the free molecule at this structure, so barriers and rates from that state mean little there."], "run_times": ["a search for a fragment's layers with the learned potential PET-MAD (135 atoms): 3,081 s on 16 vCPUs (AMD EPYC).", "anneals by molecular dynamics, and relaxations with a learned potential, and not DFT (126 atoms): 50 s on one shared H100.", "relaxations with a learned potential, and not DFT (126 atoms): 1 s on one shared H100.", "rev-vdW-DF2 relaxation of a slab in our DFT code, 3 runs (126 atoms): 175 to 214 s each on 16 vCPUs (AMD EPYC, Intel Xeon).", "rev-vdW-DF2 single point on a slab in our DFT code, with a search for lower electronic states, 4 runs (126 to 134 atoms): 36 to 691 s each on 16 vCPUs (AMD EPYC, Intel Xeon).", "a search for a fragment's poses with the learned potential PET-MAD (134 atoms): 1,276 s on 16 vCPUs (Intel Xeon).", "a search for a step's saddles with the learned potential PET-MAD (134 atoms): 2,519 s on 16 vCPUs (Intel Xeon).", "rev-vdW-DF2 search for a saddle and its ends in our DFT code, with the learned potential PET-MAD choosing the steps (134 atoms): 1,132 s on 16 vCPUs (AMD EPYC).", "r²SCAN+rVV10 single point on a slab in our DFT code, with a search for lower electronic states, 2 runs (126 to 134 atoms): 628 to 738 s each on 16 vCPUs (Intel Xeon).", "optB88-vdW single point on a slab in our DFT code, with a search for lower electronic states, 2 runs (126 to 134 atoms): 195 to 257 s each on 16 vCPUs (Intel Xeon).", "RPBE single point on a slab in our DFT code, with a search for lower electronic states, 2 runs (126 to 134 atoms): 61 to 184 s each on 16 vCPUs (AMD EPYC, Intel Xeon).", "r²SCAN+rVV10 single point on a slab in our DFT code, with a search for lower electronic states, 2 runs (126 to 134 atoms): 294 to 1,729 s each on 32 vCPUs (AMD EPYC, Intel Xeon).", "rev-vdW-DF2 force constants of an adsorbate by finite differences in our DFT code, 2 runs (134 atoms): 1,495 to 1,945 s each on 16 vCPUs (Intel Xeon)."]}